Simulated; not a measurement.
{"formula": "CsRbAuAs", "space_group": "Ama2", "property": "spin–orbit splittings at the band edges", "method": {"name": "r²SCAN with spin–orbit coupling", "program": "dft", "known_error": "In our tests on 11 semiconductors with no atom heavier than tellurium, r²SCAN's split-off energies were typically 5% under the measured ones (in Carrier and Wei, arXiv:cond-mat/0403409), while its gaps are usually too narrow, and its spin splittings have had only one test against measurement (Sakano et al., arXiv:1205.3005)."}, "notes": ["The bands, and so the gap, were made self-consistent with spin–orbit coupling, with no atom moved.", "Coordinates of k are in the reciprocal axes of the conventional cell.", "The remaining notes are on the crystal's structure and ground state.", "The gap in r²SCAN+rVV10 is typically 20 to 30% too narrow, by our tests."], "caution": "The crystal's structure or ground state is in some doubt; see the notes after the results.", "values": {"r²SCAN_gap_without_the_coupling_eV": 1.29, "r²SCAN_gap_with_the_coupling_eV": 1.21, "valence_top_at": "near k = (0.02, 0.07, 0)", "conduction_bottom_at": "Γ", "valence_spin_splitting_meV": 12, "valence_spin_splitting_coefficient_α_eV_Å": 0.12, "conduction_spin_splitting_meV": 0, "conduction_spin_splitting_coefficient_α_eV_Å": 0.18}, "structure": {"cell": {"a": 6.514, "b": 7.768, "c": 10.679}, "sites": [["Cs", "4b", 0.25, 0.1531, 0], ["Rb", "4b", 0.25, 0.1553, 0.3408], ["Au", "4a", 0, 0, 0.6754], ["As", "4b", 0.25, 0.2436, 0.6671]], "relaxed_in": "r²SCAN+rVV10", "starting_structure": "a calculated one from the Open Quantum Materials Database"}, "ground_state": {"method": "r²SCAN+rVV10", "program": "dft", "energy_above_hull_meV_per_atom": 7, "magnetic_order": "none"}, "notes_on_the_results": {"notes": ["Without the coupling, neither edge is a threefold level that lies clear of the other bands, so no split-off energy is given.", "Spins at the valence edge: the band's two branches lie 12 meV apart. The edge lies 0.056 Å⁻¹ from Γ, where time reversal makes them meet, and 1.1 meV higher than the band there. Near Γ they part by 2αk, with a linear coefficient α of 0.12 eV Å along [0 1 0] and next to nothing across it. The spins keep mostly to one axis, along [1 0 0]. Their component along it makes up 94% of their squared length, with each direction of k weighted by its splitting squared. Rashba's pattern makes up 26% of the spins' squared length, with the same weights.", "Spins at the conduction edge: the band's two branches lie within 1 meV of each other. Near Γ they part by 2αk, with a linear coefficient α of 0.18 eV Å along [1 0 0], 0.12 along [0 1 0], and next to nothing at right angles to both. The spins turn the opposite way to k as k goes round the point, in Dresselhaus's pattern. Their component along any one axis makes up at most 70% of their squared length, with each direction of k weighted by its splitting squared. Rashba's pattern makes up 4% of the spins' squared length, with the same weights.", "The remaining notes are on the crystal's structure and ground state.", "Another structure of this formula, one from OQMD in space group P2_1/m, lies 5 meV per atom below the crystal."]}, "run_times": {"this_property": ["r²SCAN single point, 2 runs (8 atoms): 16 s (36 k-points) and 27 s (144 k-points) on 4 vCPUs (Intel Xeon).", "r²SCAN single point with band energies, 2 runs (8 atoms, 36 k-points): 22 s (bands at 19 k-points) and 38 s (bands at 53 k-points) on 4 vCPUs (Intel Xeon).", "r²SCAN+SOC single point with band energies (8 atoms, 36 k-points, with a search for the band edges over many further k-points): 50 s on 16 vCPUs (Intel Xeon).", "Together these used 20 vCPU-minutes."]}}